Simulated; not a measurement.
{"formula": "Li4Sc3PuSe8", "space_group": "R-3m", "property": "effective masses", "method": {"name": "r²SCAN without spin–orbit coupling or phonons, as the bare bands' conductivity masses, averaged over each edge's carriers at 300 K", "program": "The DFT code and BoltzTraP2 26.3.1", "known_error": "We have no test on magnets or on bands as narrow as its electrons', whose masses depend strongly on the functional, and whose real carriers often hop as small polarons."}, "notes": ["A carrier's mass is the harmonic mean over directions.", "The distance to the next band is the least at one k-point, among the states within 0.1 eV of the edge.", "The masses are averaged over magnetic domains.", "A density-of-states mass is that of one band with both spins which would hold as many carriers.", "The moments are held in their order, which a real crystal may have lost at 300 K. Another order, even of nearly the same energy, can halve or double a heavy mass.", "The calculated cell is nearly 4 copies of a smaller one. That folds the bands, so the next band can be the same one, brought from another wavevector.", "In reality an actinide's 5f bands are much changed by spin–orbit coupling and by correlation, which are left out, so the figures for any edge that is made of them are only a rough guide.", "The remaining notes are on the crystal's structure and ground state.", "A partly filled 5f shell has several states in r²SCAN, and a calculation can end in one that is up to 0.1 eV per atom above the lowest, with another gap and another ranking of the magnetic orders.", "r²SCAN puts the filled 5f levels of plutonium too high and the empty ones too low, so the real gap may be much wider than r²SCAN's.", "With spin–orbit coupling a gap in r²SCAN is usually too narrow, so it needn't be nearer the real one than the gap without.", "r²SCAN can choose the wrong magnetic order, or give one to a crystal that really has none."], "caution": "Some of these results are doubtful; see the notes after them.", "values": {"electron_mass_mₑ": 4.7, "electron_masses_by_direction_mₑ": {"in the ab plane": 3.5, "along c": 15}, "electron_density_of_states_mass_mₑ": 5.4, "effective_density_of_conduction_states_at_300_K_per_cm3": 3.2e+20, "distance_to_the_next_conduction_band_of_its_spin_eV": 0.0, "distance_to_the_conduction_bottom_of_the_other_spin_eV": 0.1, "hole_mass_mₑ": 2.0, "hole_masses_by_direction_mₑ": {"in the ab plane": 1.4, "along c": 22}, "hole_density_of_states_mass_mₑ": 1.4, "effective_density_of_valence_states_at_300_K_per_cm3": 4e+19, "distance_to_the_next_valence_band_of_its_spin_eV": 0.03, "distance_to_the_valence_top_of_the_other_spin_eV": 0.95}, "structure": {"cell": {"a": 7.886, "c": 19.246}, "sites": [["Li", "3a", 0, 0, 0], ["Li", "9e", 0.5, 0, 0], ["Sc", "9d", 0.5, 0, 0.5], ["Pu", "3b", 0, 0, 0.5], ["Se", "6c", 0, 0, 0.2464], ["Se", "18h", 0.1589, 0.8411, 0.0846]], "relaxed_in": "r²SCAN", "starting_structure": "a calculated one from the Alexandria database"}, "ground_state": {"method": "r²SCAN", "program": "dft", "energy_above_hull_meV_per_atom": 15, "magnetic_order": "ferromagnetic", "kind_of_order_is_decided_in_this_method": false}, "notes_on_the_results": {"notes": ["Two bands of one spin meet at the conduction bottom, to within 5 meV.", "The gap of these bands, 0.74 eV, is well under HSE06's, 1.55, so their edges may be other states than the real ones, or have other shapes.", "The remaining notes are on the crystal's structure and ground state.", "The ground state's moments on plutonium are the spins alone, without the orbital moments that spin–orbit coupling brings. The real moments on plutonium, and their order, may be quite different, or they may vanish.", "The magnetic order is undecided, since the lowest states are too close to rank with confidence."]}, "run_times": {"this_property": ["r²SCAN single point with band energies, 6 runs (16 atoms, 120 k-points, spin-polarised): from 2.0 min (bands at 46 k-points) to 3.9 min (bands at 264 k-points) on 16 vCPUs (Intel Xeon), summing to 20 min.", "BoltzTraP2, band interpolation and Boltzmann transport (16 atoms, 12 bands, 823 irreducible k-points): 22 s on 4 vCPUs (AMD EPYC).", "Together these used 5.3 vCPU-hours."]}}